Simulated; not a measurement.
{"material": "amorphous Ta₅₂Ge₄₈ oxide", "nominal_atomic_percent": {"Ge": 14.72, "O": 69.33, "Ta": 15.95}, "how_its_cells_were_made": "The learned potential PET-MAD-S 1.6 cooled 6 melts of about 100 atoms (starting temperature 4000 to 4300 K) at 88 to 94 K/ps, with its pressure corrected to DFT's, to 45% of their starting temperature, and then to 300 K in a few ps. VASP, in r²SCAN+rVV10 without spin, then relaxed each glass's atoms and volume at 0 K. Springs kept the hot anions from pairing. So fast a quench leaves more disorder than a real glass has, and the composition may really crystallise or unmix.", "cell": "Number 2 of 6. One cell's values scatter about the glass's.", "atoms_in_the_cell": {"Ge": 15, "O": 70, "Ta": 16}, "structure": {"method": "A learned potential's quench, last relaxed in r²SCAN+rVV10 by our DFT code.", "cubic_cell_side_angstrom": 11.67, "positions_angstrom": {"Ge": [[8.82, 8.79, 11.51], [1.24, 7.46, 8.82], [8.47, 2.41, 6.1], [3.93, 10.5, 5.49], [2.82, 5.5, 1.93], [9.22, 2.8, 9.14], [8.51, 7.65, 4.73], [7.12, 5.07, 5.4], [10.9, 10.18, 4.74], [3.44, 6.15, 10.46], [10.25, 8.83, 8.68], [11.4, 7.65, 6.03], [11.28, 1.68, 4.58], [11.57, 5.97, 3.24], [6.44, 6.7, 2.82]], "O": [[11.44, 8.0, 9.66], [2.06, 3.73, 11.19], [10.4, 3.87, 9.84], [8.65, 7.04, 11.49], [3.41, 10.48, 11.21], [3.74, 4.02, 1.7], [6.05, 5.57, 4.08], [10.4, 9.25, 0.31], [6.18, 6.1, 1.17], [1.21, 2.33, 4.88], [5.54, 10.69, 6.05], [8.12, 7.17, 3.05], [5.68, 8.26, 2.71], [10.0, 7.92, 7.22], [10.18, 2.15, 5.85], [9.34, 10.82, 5.16], [7.39, 8.8, 5.34], [7.49, 1.0, 5.92], [0.23, 0.02, 4.58], [4.33, 10.11, 2.11], [10.78, 10.44, 8.38], [0.4, 9.27, 5.67], [10.12, 8.23, 4.67], [1.85, 8.65, 2.41], [3.47, 1.6, 10.16], [6.26, 0.1, 0.99], [0.64, 0.67, 6.98], [6.22, 0.65, 8.97], [3.71, 8.93, 4.73], [1.81, 6.1, 9.73], [10.2, 4.85, 3.1], [1.31, 11.41, 9.8], [2.52, 10.73, 6.47], [4.21, 6.02, 8.62], [8.44, 6.17, 5.66], [8.76, 9.14, 9.74], [9.88, 1.2, 8.89], [4.44, 4.64, 10.67], [7.96, 2.65, 10.35], [5.13, 3.02, 8.5], [7.78, 3.53, 4.93], [11.28, 7.28, 2.11], [8.09, 11.6, 10.78], [1.3, 5.07, 2.66], [6.93, 10.81, 3.59], [3.45, 0.23, 4.47], [0.71, 2.25, 9.08], [4.02, 11.01, 8.59], [0.47, 1.44, 11.53], [7.51, 9.31, 0.84], [3.35, 1.64, 7.02], [8.42, 4.45, 0.95], [3.74, 6.6, 2.96], [2.42, 8.77, 8.91], [8.39, 3.25, 7.65], [1.06, 10.6, 0.92], [11.06, 3.64, 0.72], [6.99, 5.29, 9.82], [5.95, 9.62, 9.67], [6.19, 5.08, 6.87], [10.54, 2.05, 3.06], [5.69, 2.51, 0.12], [7.9, 10.48, 7.51], [2.74, 6.4, 0.46], [0.15, 6.31, 4.91], [8.47, 1.95, 1.4], [10.86, 10.0, 2.96], [0.94, 7.04, 7.18], [4.29, 7.73, 10.57], [3.0, 1.42, 0.92]], "Ta": [[3.83, 2.98, 0.13], [7.49, 5.62, 11.61], [7.33, 1.47, 0.05], [0.06, 9.09, 1.68], [11.66, 0.45, 8.64], [3.63, 8.51, 2.94], [3.94, 9.45, 9.78], [1.98, 0.15, 11.56], [6.24, 10.23, 2.01], [7.29, 10.8, 9.23], [5.55, 4.81, 8.62], [2.17, 0.88, 5.76], [0.39, 3.11, 10.69], [7.46, 10.74, 5.6], [9.8, 3.4, 1.96], [4.36, 1.2, 8.6]]}}, "density": {"method": "The volume that VASP's r²SCAN+rVV10 gave after the learned potential's quench.", "known_error": "It was 4% from the measured density (root mean square) in 45 oxide glasses and dense films.", "g_per_cm3": 5.33}, "thermal_conductivity": {"method": "Calculated by the harmonic theory of Allen and Feldman, in r²SCAN+rVV10 without spin, by our plane-wave PAW DFT code. That relaxed the cell's atoms again at its volume, to 0.003 eV/Å, and found its force constants by perturbation theory, at 500 eV and Γ. They were interpolated to 4×4×4 wavevectors, with the long-ranged forces of the Born charges. A mode's diffusivity sums its couplings to the others by the heat flux, and we gave that sum's delta function a Gaussian's standard deviation of 1.1 meV, which is four spacings of the lower half of the modes. The modes have Bose–Einstein statistics, and the structure is frozen at every temperature. Anharmonicity, the long free paths of sound waves, any electrons' heat and a film's interfaces are left out.", "known_error": "It usually reads low, and it failed its check on films. For about 55 bulk oxide glasses at room temperature, it gave a median 0.8 of the measured value, and 0.65 to 1.1 for eight in ten. About a quarter of those were measured as diffusivities, which we multiplied by our own heat capacities. For 19 oxide and nitride films the median was 0.8 too, but that range was 0.5 to 1.6, and it predicted the changes between one laboratory's films no better than assuming none. In–Zn and In–Ga–Zn oxides read 0.45 to 0.75, and no oxide of Hf or Zr could be checked. Other temperatures are nearly unchecked, and the cold values can be much lower still, as Si₃N₄'s was at 100 K.", "at_300_k_w_per_m_k": 0.526, "along_x_y_and_z_at_300_k_w_per_m_k": [0.531, 0.527, 0.521], "by_temperature_w_per_m_k": {"100 K": 0.317, "150 K": 0.402, "200 K": 0.457, "250 K": 0.496, "300 K": 0.526, "400 K": 0.567, "500 K": 0.592, "600 K": 0.608}}, "dielectric_response": {"method": "Perturbation theory in r²SCAN+rVV10 by our DFT code, on a shifted 2×2×2 mesh, with the ions' part from the harmonic modes at Γ. One soft mode can dominate that part in a cell.", "known_error": "These weren't themselves checked against measurements. In 356 oxide cells both constants were a median 2% above those of a method in VASP, whose static constant erred by about 25% against measured oxides. That one was 1.6 to 1.8 times too high for five of nine films with much La or Zr, and only 0.4 to 0.6 of the four highest measured constants, those of Nb₂O₅, SrTa₂O₆, LaLuO₃ and a bismuth borate.", "electronic_dielectric_constant": 3.26, "static_dielectric_constant": 9.41, "mean_born_charges_e": {"Ge": 3.68, "O": -2.07, "Ta": 5.63}}, "run_times": ["r²SCAN+rVV10 relaxation, perturbation theory with a field and Allen–Feldman sums in our DFT code (101 atoms): 622 s on 16 vCPUs (AMD EPYC)."]}